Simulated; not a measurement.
{"series": "Adatoms on monolayer WSi₂N₄", "what_changes": "what is put in", "about": "These values are gathered from the members' own records, and the series may have further members that aren't given here. A pair of members is compared in the methods that have both. The methods disagree on it if two put it in opposite orders, each by more than any stated margin, and it's otherwise too close to tell if one is within that margin. Signs are counted likewise. A percentage is null where the mean size is within the margin. Agreement between methods doesn't show that they're right.", "quantities": [{"quantity": "the neutral defect's formation energy, with every element from its own phase, in eV", "methods_and_checks": ["Plane-wave DFT, of single defects or pairs in free-standing monolayers, in cells of 72 to 252 sites at Γ, with no spin–orbit coupling. Each charge's lowest shape and spin was searched for, and charged cells are corrected to a lone defect. HSE06, r²SCAN+rVV10 and rev-vdW-DF2 are relaxed on their own lattices. The screened hybrid, whose exact exchange follows the sheet's screening, is a single point on HSE06's structure. X_Y is X on a site of Y, v a vacancy, ad an adatom and i an interstitial. The levels missed their lab check, by about 15% of the gap against 12 that were measured on substrates, and ordered those no better than chance. HSE06's type of doping was right in 24 of 26 cases. No formation energy was checked against a measurement."], "members": [{"member": "H_ad", "HSE06": 1.82, "r²SCAN+rVV10": 1.57, "rev-vdW-DF2": 1.49}, {"member": "N_ad", "HSE06": 4.89, "r²SCAN+rVV10": 4.68, "rev-vdW-DF2": 4.69}, {"member": "O_ad", "note": "In HSE06 the neutral adatom has moved one of the sheet's atoms 1.3 Å off its site, so this isn't a plain adatom's value.", "HSE06": 1.1, "r²SCAN+rVV10": 0.46, "rev-vdW-DF2": 0.27}, {"member": "F_ad", "HSE06": -2.41, "r²SCAN+rVV10": -2.78, "rev-vdW-DF2": -2.64}, {"member": "Al_ad", "HSE06": 3.32, "r²SCAN+rVV10": 3.39, "rev-vdW-DF2": 2.92}, {"member": "Si_ad", "HSE06": 4.07, "r²SCAN+rVV10": 4.01, "rev-vdW-DF2": 3.83}, {"member": "Ti_ad", "HSE06": 3.83, "r²SCAN+rVV10": 4.09, "rev-vdW-DF2": 4.47}, {"member": "W_ad", "note": "At the charge 0, r²SCAN+rVV10 has another shape or spin than HSE06, and rev-vdW-DF2 starts from that.", "HSE06": 7.64, "r²SCAN+rVV10": 7.98, "rev-vdW-DF2": 8.37}, {"member": "Au_ad", "HSE06": 2.86, "r²SCAN+rVV10": 3.22, "rev-vdW-DF2": 2.94}], "agreement": {"margin": 0.1, "all methods": {"on_each_member's_sign": {"agree": 9, "disagree": 0}, "on_each_pair's_order": {"agree": 34, "disagree": 1, "too_close_to_tell": 1}}, "r²SCAN+rVV10 against HSE06": {"on_each_member's_sign": {"agree": 9, "disagree": 0}, "on_each_pair's_order": {"agree": 35, "disagree": 0, "too_close_to_tell": 1}, "mean_difference": -0.0556, "mean_absolute_difference_as_percent_of_the_mean_size": 8.0, "mean_absolute_difference_in_changes_between_members_as_percent_of_their_mean_size": 13.0}, "rev-vdW-DF2 against HSE06": {"on_each_member's_sign": {"agree": 9, "disagree": 0}, "on_each_pair's_order": {"agree": 34, "disagree": 1, "too_close_to_tell": 1}, "mean_difference": -0.0867, "mean_absolute_difference_as_percent_of_the_mean_size": 11.5, "mean_absolute_difference_in_changes_between_members_as_percent_of_their_mean_size": 17.9}}}, {"quantity": "the (+1/0) level, in eV above the middle of each method's own gap", "methods_and_checks": ["Plane-wave DFT, of single defects or pairs in free-standing monolayers, in cells of 72 to 252 sites at Γ, with no spin–orbit coupling. Each charge's lowest shape and spin was searched for, and charged cells are corrected to a lone defect. HSE06, r²SCAN+rVV10 and rev-vdW-DF2 are relaxed on their own lattices. The screened hybrid, whose exact exchange follows the sheet's screening, is a single point on HSE06's structure. X_Y is X on a site of Y, v a vacancy, ad an adatom and i an interstitial. The levels missed their lab check, by about 15% of the gap against 12 that were measured on substrates, and ordered those no better than chance. HSE06's type of doping was right in 24 of 26 cases. No formation energy was checked against a measurement."], "members": [{"member": "H_ad", "note": "HSE06's gap is 2.64 eV. In HSE06 the charge 0 is never the lowest (negative U).", "HSE06": 0.22, "screened hybrid": 0.09, "r²SCAN+rVV10": -0.16, "rev-vdW-DF2": -0.2}, {"member": "N_ad", "note": "HSE06's gap is 2.64 eV.", "HSE06": -1.48, "screened hybrid": -1.47, "r²SCAN+rVV10": -1.58, "rev-vdW-DF2": -1.62}, {"member": "O_ad", "note": "HSE06's gap is 2.64 eV. In HSE06 the neutral adatom has moved one of the sheet's atoms 1.3 Å off its site, so this isn't a plain adatom's value.", "HSE06": -1.72, "screened hybrid": -1.68, "r²SCAN+rVV10": -1.74, "rev-vdW-DF2": -1.58}, {"member": "F_ad", "note": "HSE06's gap is 2.64 eV. The defect overlaps its images, so this value depends on the cell's size.", "HSE06": -1.45, "screened hybrid": -1.41}, {"member": "Al_ad", "note": "HSE06's gap is 2.64 eV.", "HSE06": 0.3, "screened hybrid": 0.27, "r²SCAN+rVV10": 0.19, "rev-vdW-DF2": 0.24}, {"member": "Si_ad", "note": "HSE06's gap is 2.64 eV.", "HSE06": -0.88, "screened hybrid": -0.94, "r²SCAN+rVV10": -1.02, "rev-vdW-DF2": -0.85}, {"member": "Ti_ad", "note": "HSE06's gap is 2.64 eV.", "HSE06": 0.43, "screened hybrid": 0.31, "r²SCAN+rVV10": 0.12, "rev-vdW-DF2": 0.09}, {"member": "W_ad", "note": "HSE06's gap is 2.64 eV. At the charge 0, r²SCAN+rVV10 has another shape or spin than HSE06, and rev-vdW-DF2 starts from that.", "HSE06": -0.33, "screened hybrid": -0.35, "r²SCAN+rVV10": -0.4, "rev-vdW-DF2": -0.31}, {"member": "Au_ad", "note": "HSE06's gap is 2.64 eV.", "HSE06": -1.48, "screened hybrid": -1.51, "r²SCAN+rVV10": -1.48, "rev-vdW-DF2": -1.27}], "agreement": {"margin": 0.1, "all methods": {"on_each_member's_sign": {"agree": 7, "disagree": 1, "too_close_to_tell": 1}, "on_each_pair's_order": {"agree": 30, "disagree": 1, "too_close_to_tell": 5}}, "screened hybrid against HSE06": {"on_each_member's_sign": {"agree": 8, "disagree": 0, "too_close_to_tell": 1}, "on_each_pair's_order": {"agree": 31, "disagree": 0, "too_close_to_tell": 5}, "mean_difference": -0.0333, "mean_absolute_difference_as_percent_of_the_mean_size": 5.8, "mean_absolute_difference_in_changes_between_members_as_percent_of_their_mean_size": 7.1}, "r²SCAN+rVV10 against HSE06": {"on_each_member's_sign": {"agree": 7, "disagree": 1}, "on_each_pair's_order": {"agree": 25, "disagree": 0, "too_close_to_tell": 3}, "mean_difference": -0.141, "mean_absolute_difference_as_percent_of_the_mean_size": 16.5, "mean_absolute_difference_in_changes_between_members_as_percent_of_their_mean_size": 14.6}, "rev-vdW-DF2 against HSE06": {"on_each_member's_sign": {"agree": 6, "disagree": 1, "too_close_to_tell": 1}, "on_each_pair's_order": {"agree": 24, "disagree": 1, "too_close_to_tell": 3}, "mean_difference": -0.07, "mean_absolute_difference_as_percent_of_the_mean_size": 19.9, "mean_absolute_difference_in_changes_between_members_as_percent_of_their_mean_size": 25.0}}}, {"quantity": "the (0/-1) level, in eV above the middle of each method's own gap", "methods_and_checks": ["Plane-wave DFT, of single defects or pairs in free-standing monolayers, in cells of 72 to 252 sites at Γ, with no spin–orbit coupling. Each charge's lowest shape and spin was searched for, and charged cells are corrected to a lone defect. HSE06, r²SCAN+rVV10 and rev-vdW-DF2 are relaxed on their own lattices. The screened hybrid, whose exact exchange follows the sheet's screening, is a single point on HSE06's structure. X_Y is X on a site of Y, v a vacancy, ad an adatom and i an interstitial. The levels missed their lab check, by about 15% of the gap against 12 that were measured on substrates, and ordered those no better than chance. HSE06's type of doping was right in 24 of 26 cases. No formation energy was checked against a measurement."], "members": [{"member": "H_ad", "note": "HSE06's gap is 2.64 eV. In HSE06 the charge 0 is never the lowest (negative U).", "HSE06": -0.58, "screened hybrid": -0.54, "r²SCAN+rVV10": -0.51, "rev-vdW-DF2": -0.43}, {"member": "N_ad", "note": "HSE06's gap is 2.64 eV.", "HSE06": -0.32, "screened hybrid": -0.41, "r²SCAN+rVV10": -0.44, "rev-vdW-DF2": -0.26}, {"member": "O_ad", "note": "HSE06's gap is 2.64 eV. In HSE06 the neutral adatom has moved one of the sheet's atoms 1.3 Å off its site, so this isn't a plain adatom's value.", "HSE06": -0.77, "screened hybrid": -0.72, "r²SCAN+rVV10": -0.62, "rev-vdW-DF2": -0.52}, {"member": "F_ad", "note": "HSE06's gap is 2.64 eV.", "HSE06": -0.62, "screened hybrid": -0.57, "r²SCAN+rVV10": -0.54, "rev-vdW-DF2": -0.47}, {"member": "Al_ad", "note": "HSE06's gap is 2.64 eV. At the charge -1, r²SCAN+rVV10 has another shape or spin than HSE06, and rev-vdW-DF2 starts from that.", "HSE06": 0.97, "screened hybrid": 1.04, "r²SCAN+rVV10": 0.93, "rev-vdW-DF2": 0.82}, {"member": "Si_ad", "note": "HSE06's gap is 2.64 eV.", "HSE06": 0.86, "screened hybrid": 0.87, "r²SCAN+rVV10": 0.74, "rev-vdW-DF2": 0.64}, {"member": "Ti_ad", "note": "No such level was found in or near the gap."}, {"member": "W_ad", "note": "HSE06's gap is 2.64 eV. At the charge 0, r²SCAN+rVV10 has another shape or spin than HSE06, and rev-vdW-DF2 starts from that.", "HSE06": 0.76, "screened hybrid": 0.82, "r²SCAN+rVV10": 0.7, "rev-vdW-DF2": 0.43}, {"member": "Au_ad", "note": "HSE06's gap is 2.64 eV.", "HSE06": -0.03, "screened hybrid": -0.13, "r²SCAN+rVV10": -0.22, "rev-vdW-DF2": -0.32}], "agreement": {"margin": 0.1, "all methods": {"on_each_member's_sign": {"agree": 7, "disagree": 0, "too_close_to_tell": 1}, "on_each_pair's_order": {"agree": 21, "disagree": 0, "too_close_to_tell": 7}}, "screened hybrid against HSE06": {"on_each_member's_sign": {"agree": 7, "disagree": 0, "too_close_to_tell": 1}, "on_each_pair's_order": {"agree": 26, "disagree": 0, "too_close_to_tell": 2}, "mean_difference": 0.0113, "mean_absolute_difference_as_percent_of_the_mean_size": 9.6, "mean_absolute_difference_in_changes_between_members_as_percent_of_their_mean_size": 8.7}, "r²SCAN+rVV10 against HSE06": {"on_each_member's_sign": {"agree": 7, "disagree": 0, "too_close_to_tell": 1}, "on_each_pair's_order": {"agree": 23, "disagree": 0, "too_close_to_tell": 5}, "mean_difference": -0.0288, "mean_absolute_difference_as_percent_of_the_mean_size": 16.9, "mean_absolute_difference_in_changes_between_members_as_percent_of_their_mean_size": 16.6}, "rev-vdW-DF2 against HSE06": {"on_each_member's_sign": {"agree": 7, "disagree": 0, "too_close_to_tell": 1}, "on_each_pair's_order": {"agree": 23, "disagree": 0, "too_close_to_tell": 5}, "mean_difference": -0.0475, "mean_absolute_difference_as_percent_of_the_mean_size": 32.6, "mean_absolute_difference_in_changes_between_members_as_percent_of_their_mean_size": 31.7}}}]}